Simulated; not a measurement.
{"formula": "LaAu", "space_group": "Cmcm", "property": "surface energy and work function", "of": {"face": "(1 1 0)", "termination": "La, with Au at 1.05 Å beneath it as cut"}, "method": {"name": "r²SCAN on a slab", "program": "dft", "known_error": "In our r²SCAN tests, work functions were 0.2 eV too low on average and up to 0.7 (37 faces of 16 crystals), and five elements' mean surface energies within 21% of measurement; compounds' are untested."}, "notes": ["The surface stress is rough: in our test on one face of a metal, it went from 0.8 to 1.9 N/m with the mesh and the thickness.", "The cut breaks 20.4 La–Au (3.17 to 3.25 Å) and 13.6 La–La (3.94 to 3.99 Å) bonds per nm², for the two new faces together.", "The slab is bare and stoichiometric. A learned potential (PET-OMat) chose its cut and starting positions, from which r²SCAN relaxed it. A reconstruction may have been missed, and no other thickness was tried.", "The values leave out spin–orbit coupling."], "structure": {"cell": {"a": 3.992, "b": 11.548, "c": 4.811}, "sites": [["La", "4c", 0, 0.1349, 0.25], ["Au", "4c", 0, 0.4127, 0.25]], "relaxed_in": "r²SCAN", "starting_structure": "a calculated one from the Materials Project", "slab": {"atoms": 16, "thickness_A": 15.1, "surface_cell": {"a": 4.81, "b": 6.11, "gamma": 90.0}}}, "values": {"surface_energy_J_per_m2": 1.02, "work_function_eV": 2.39, "tensile_surface_stress_averaged_over_directions_N_per_m": 0.8, "outer_atoms_move_out_from_slab_middle_A": {"La": -0.22}}, "ground_state": {"method": "r²SCAN", "program": "dft", "energy_above_hull_meV_per_atom": 0, "magnetic_order": "none"}, "notes_on_the_results": {"notes": ["Another cut of this face gives 0.97 J/m²."]}, "run_times": {"this_property": ["The learned potential PET-OMat, first guess at the structure, which DFT may not use (4 atoms): 10 s on 4 vCPUs (AMD EPYC).", "The learned potential PET-OMat, screening and relaxations of candidate slabs, 3 runs (at most 112 atoms): from 27 s (1 face) to 97 s (13 faces) on 16 vCPUs (AMD EPYC), summing to 2.5 min.", "r²SCAN relaxation in a fixed cell, 4 runs (cell with vacuum, 4 steps): from 17 s (12 atoms, 80 k-points) to 26 s (16 atoms, 48 k-points) on 16 vCPUs (AMD EPYC), summing to 87 s.", "r²SCAN single point, 5 runs: from 13 s (4 atoms, 14×14×14 k-mesh) to 31 s (16 atoms, 108 k-points, cell with vacuum) on 16 vCPUs (AMD EPYC), summing to 2.0 min.", "r²SCAN single point, 2 runs (4 atoms): 35 s (1,944 k-points) and 47 s (2,016 k-points) on 4 vCPUs (AMD EPYC).", "Together these used 1.7 vCPU-hours.", "These runs were for 4 cuts of its faces together."]}}